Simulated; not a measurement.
{"formula": "Sr2MgIr4Ga3", "space_group": "P-4m2", "property": "Mössbauer parameters", "of": {"nucleus": "193Ir"}, "method": {"name": "r²SCAN", "program": "dft", "known_error": "These runs use's own PAW data, which differ from the ground state's."}, "notes": ["Spin–orbit coupling is left out, which can move the gradients at and beside Ir. In our tests it moved some heavy elements' by next to nothing, and Bi's in Bi₂Se₃ by over half."], "values": {"sites": {"Ir1": {"isomer_shift_mm_per_s": -0.25, "quadrupole_splitting_mm_per_s": 3.44, "Vzz_1e21_V_per_m2": 22.3, "asymmetry": 0, "Vzz_axis": "along c"}, "Ir2": {"isomer_shift_mm_per_s": -0.18, "quadrupole_splitting_mm_per_s": 3.53, "Vzz_1e21_V_per_m2": 22.9, "asymmetry": 0, "Vzz_axis": "along c"}, "Ir3": {"isomer_shift_mm_per_s": 1.3, "quadrupole_splitting_mm_per_s": -2.18, "Vzz_1e21_V_per_m2": -13.9, "asymmetry": 0.36, "Vzz_axis": "along c (towards a neighbouring Ga)"}}, "mean_isomer_shift_mm_per_s": 0.54}, "structure": {"cell": {"a": 4.289, "c": 10.465}, "sites": [["Sr", "2g", 0, 0.5, 0.2589], ["Mg", "1a", 0, 0, 0], ["Ir", "1c", 0.5, 0.5, 0.5], ["Ir", "1d", 0, 0, 0.5], ["Ir", "2g", 0, 0.5, 0.8635], ["Ga", "1b", 0.5, 0.5, 0], ["Ga", "2g", 0, 0.5, 0.6221]], "relaxed_in": "r²SCAN", "starting_structure": "a calculated one from the Alexandria database"}, "ground_state": {"method": "r²SCAN", "program": "dft", "energy_above_hull_meV_per_atom": 41, "magnetic_order": "none"}, "notes_on_the_results": {"notes": ["The parameters are for atoms at rest. Velocities are for the γ ray of 73 keV. The splitting has the sign of eQVzz, for the ground level's tabulated quadrupole moment Q of +751 mb (Stone, IAEA, INDC(NDS)-0833, 2021). A site's number counts its element's sites in the structure's order.", "By Löwdin's projections in the DFT code, Ir1's d orbitals hold 8.16 electrons, and dxy + dx²−y² − (dxz + dyz)/2 − dz² is −0.18, with z along the axis of Vzz; Ir2's d orbitals hold 8.16 electrons, and dxy + dx²−y² − (dxz + dyz)/2 − dz² is −0.19, with z along the axis of Vzz; Ir3's d orbitals hold 8.41 electrons, and dxy + dx²−y² − (dxz + dyz)/2 − dz² is +0.09, with z along the axis of Vzz. These counts move charge from anions to cations, so they compare only between sites with like neighbours, and to about 0.03 electron. A positive imbalance makes Vzz more positive, but uneven p orbitals, which aren't counted, often outweigh it.", "The isomer shift is against Ir metal, from the density at the nucleus by a straight line that is fitted to the measured shifts of 7 sites. So few sites make the known error itself unsure, and five of them are complex ions, which we calculated in salts of our own choice."]}, "run_times": {"this_property": ["r²SCAN single point with electric field gradients (10 atoms, 2,000 k-points): 3.7 min on 4 vCPUs (Intel Xeon).", "r²SCAN single point with electric field gradients on a coarser k-mesh as a check (10 atoms, 968 k-points): 65 s on 4 vCPUs (Intel Xeon).", "r²SCAN single point (10 atoms, 432 k-points): 40 s on 4 vCPUs (AMD EPYC).", "Together these used 22 vCPU-minutes."]}}